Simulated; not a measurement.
{"material": "amorphous La₀.₅Mg₀.₅O₀.₉₁N₀.₂₃ on GaN", "family": "amorphous insulators on GaN and silicon carbide", "design": {"channel": "GaN", "host": "La", "guest": "Mg", "share": 0.5, "nitrogen": 0.2}, "what": "one cell of amorphous La₀.₅Mg₀.₅O₀.₉₁N₀.₂₃", "formula": "La25Mg25N11O46", "method": "Quenched from the melt with the learned potential PET-MAD, which also gave the vibrations, and relaxed with its cell in r²SCAN (our DFT code). The gap with vibrations is from one snapshot, so its difference from the gap at rest is noisy. A gap is at Γ. It passes over one filled level for every 20 anions, and up to as many empty ones that are spread over fewer than ten atoms. The optical permittivity is from r²SCAN in VASP.", "check_against_measurements": {"summary": "Barriers for holes were compared with 18 photoemission values from three groups, mostly of simple oxides on GaN. A change of insulator within one group's values was 0.63 eV off, against 1.03 eV for predicting no change, but among the metal oxides alone it was hardly better than predicting no change. Barriers for electrons failed the same check (1.6 eV off, no better than no change), and oxynitrides, the interface's own dipole and the other properties are unchecked.", "properties": {"barrier for holes": {"bar": "missed, with an error in a change of 0.63 eV, where 0.5 was allowed and predicting no change gives 1.03", "least_change_taken_as_resolved": "0.65 eV"}}, "failed": {"barrier for electrons": "an error in a change of 1.63 eV, against a bar of 0.50 and 1.60 for predicting no change"}}, "known_limit": "Against 12 measured cases on GaN and SiC, ten of this method's conduction edges were within about 0.8 eV, as often high as low. MgO's was about 3 eV too low, and that of an oxide of Al and Ti 1.5 eV too high. So a change in the barrier for electrons between insulators was no better than predicting none.", "caveats": ["By our own rule, a cell is partly crystallised if its cations' strongest Bragg peak is over half a perfect crystal's. Glassy ones have 0.15 to 0.4 of it, and some lie between.", "The hybrid's gaps of these glasses can miss those of real films by about 2 eV either way. Silica's is 9.9 eV against a measured 8.9 (Afanas'ev and Stesmans, 2000), and MgO's barriers on GaN are 2.3 eV for holes and 0.1 for electrons, against a measured 1.2 and 2.8 (Supardan and colleagues, 2019)."], "quench_ps": 13.8, "partly_crystallised": false, "density_g_cm3": 4.932, "optical_permittivity_zz": 4.15, "gap_ev": {"r2scan": 2.51, "hse06": 3.251, "dielectric_dependent_pbe0": 3.902, "dielectric_dependent_pbe0_with_vibrations": 3.771}, "cations": {"La": {"anions_around": 5.88, "median_bond_angstrom": 2.468}, "Mg": {"anions_around": 4.2, "median_bond_angstrom": 2.026}}, "largest_force_left_ev_angstrom": 0.065, "structure_from_learned_potential": {"lattice_angstrom": [[11.836, 0.0, 0.0], [0.0, 11.836, 0.0], [0.0, 0.0, 11.836]], "sites_fractional": [["O", 0.6419, 0.5221, 0.8327], ["Mg", 0.5816, 0.9736, 0.764], ["O", 0.2655, 0.09, 0.9365], ["O", 0.5706, 0.4489, 0.6057], ["N", 0.815, 0.0703, 0.2527], ["O", 0.9057, 0.8251, 0.4277], ["La", 0.0245, 0.4067, 0.3957], ["La", 0.3923, 0.9237, 0.0082], ["La", 0.12, 0.2419, 0.8808], ["La", 0.0014, 0.5299, 0.7766], ["La", 0.049, 0.97, 0.4689], ["La", 0.8241, 0.8046, 0.8357], ["La", 0.3637, 0.3751, 0.3174], ["N", 0.8933, 0.6837, 0.6896], ["O", 0.5327, 0.8873, 0.1607], ["O", 0.2115, 0.2215, 0.2431], ["La", 0.1987, 0.7088, 0.9206], ["O", 0.5314, 0.0345, 0.9194], ["Mg", 0.195, 0.892, 0.2021], ["Mg", 0.8542, 0.3544, 0.0702], ["O", 0.3869, 0.715, 0.0187], ["O", 0.0012, 0.6064, 0.4355], ["Mg", 0.6433, 0.7632, 0.1279], ["La", 0.985, 0.2338, 0.6164], ["Mg", 0.2626, 0.287, 0.5982], ["O", 0.931, 0.1685, 0.8065], ["N", 0.7655, 0.2009, 0.0017], ["Mg", 0.065, 0.776, 0.6875], ["N", 0.7157, 0.4474, 0.1204], ["Mg", 0.2669, 0.4796, 0.7236], ["Mg", 0.7498, 0.0456, 0.564], ["La", 0.3233, 0.4631, 0.9941], ["O", 0.1662, 0.8196, 0.5546], ["Mg", 0.7955, 0.9184, 0.3351], ["O", 0.9886, 0.7041, 0.9322], ["N", 0.973, 0.6612, 0.1912], ["N", 0.7453, 0.9998, 0.7385], ["O", 0.3502, 0.2388, 0.4654], ["La", 0.8057, 0.6115, 0.2699], ["Mg", 0.8822, 0.6896, 0.5217], ["Mg", 0.144, 0.9688, 0.9072], ["N", 0.5187, 0.8176, 0.708], ["Mg", 0.5116, 0.418, 0.7763], ["La", 0.9972, 0.1344, 0.2237], ["Mg", 0.5853, 0.4874, 0.2154], ["O", 0.9109, 0.4111, 0.6355], ["Mg", 0.1412, 0.6062, 0.2131], ["O", 0.4064, 0.5609, 0.4084], ["La", 0.5951, 0.2973, 0.0484], ["O", 0.7182, 0.6165, 0.484], ["O", 0.6094, 0.262, 0.7593], ["La", 0.4641, 0.0044, 0.3136], ["O", 0.6929, 0.7107, 0.9749], ["O", 0.2168, 0.3038, 0.0398], ["Mg", 0.9891, 0.5776, 0.0423], ["N", 0.1821, 0.4678, 0.3083], ["O", 0.3794, 0.3353, 0.6993], ["O", 0.0546, 0.0993, 0.0276], ["O", 0.6038, 0.6471, 0.242], ["O", 0.161, 0.6416, 0.7252], ["O", 0.0466, 0.9278, 0.2672], ["La", 0.727, 0.2424, 0.3156], ["O", 0.7146, 0.1994, 0.5023], ["O", 0.9176, 0.0546, 0.577], ["O", 0.3171, 0.0049, 0.1724], ["Mg", 0.9153, 0.0175, 0.7356], ["O", 0.1628, 0.4254, 0.8385], ["La", 0.7435, 0.5059, 0.6618], ["La", 0.2124, 0.6021, 0.4826], ["La", 0.5385, 0.2504, 0.5752], ["Mg", 0.1327, 0.3602, 0.1717], ["N", 0.9567, 0.3358, 0.2188], ["O", 0.5771, 0.1606, 0.2069], ["La", 0.5175, 0.6831, 0.8586], ["Mg", 0.2407, 0.1439, 0.0979], ["O", 0.0282, 0.9098, 0.787], ["La", 0.5995, 0.7927, 0.5212], ["O", 0.2508, 0.0044, 0.4198], ["La", 0.4126, 0.6991, 0.2559], ["O", 0.6726, 0.95, 0.4476], ["O", 0.4617, 0.0651, 0.6717], ["O", 0.2779, 0.8741, 0.8349], ["La", 0.4102, 0.1761, 0.8267], ["Mg", 0.2242, 0.1595, 0.3921], ["O", 0.3882, 0.5477, 0.8143], ["La", 0.9569, 0.8396, 0.0989], ["O", 0.457, 0.3387, 0.9226], ["N", 0.2099, 0.7394, 0.3029], ["Mg", 0.7336, 0.1682, 0.8202], ["O", 0.443, 0.4465, 0.1502], ["O", 0.1545, 0.5543, 0.0583], ["Mg", 0.7369, 0.5414, 0.9719], ["O", 0.163, 0.1938, 0.6919], ["Mg", 0.2693, 0.8456, 0.4219], ["O", 0.1852, 0.4332, 0.5747], ["O", 0.0628, 0.1872, 0.4333], ["O", 0.8975, 0.4738, 0.9515], ["La", 0.3458, 0.9064, 0.6592], ["Mg", 0.0266, 0.7493, 0.3353], ["La", 0.6955, 0.0255, 0.0948], ["N", 0.4378, 0.8324, 0.4148], ["O", 0.16, 0.8638, 0.0405], ["O", 0.5805, 0.3925, 0.3549], ["Mg", 0.5624, 0.5186, 0.4582], ["O", 0.7782, 0.8119, 0.2061], ["O", 0.8455, 0.9491, 0.9796], ["Mg", 0.9036, 0.1041, 0.961]]}, "structure_after_r2scan": {"lattice_angstrom": [[11.827, 0.032, -0.165], [0.032, 11.987, -0.028], [-0.165, -0.028, 11.807]], "sites_fractional": [["O", 0.6376, 0.522, 0.834], ["Mg", 0.5795, 0.9762, 0.7616], ["O", 0.2606, 0.0921, 0.9425], ["O", 0.5723, 0.4457, 0.6032], ["N", 0.8108, 0.0654, 0.252], ["O", 0.9055, 0.8213, 0.4302], ["La", 0.0255, 0.4114, 0.4078], ["La", 0.3931, 0.9318, 0.0114], ["La", 0.1203, 0.2445, 0.8944], ["La", 0.0015, 0.5287, 0.7757], ["La", 0.0476, 0.9652, 0.4808], ["La", 0.8228, 0.8018, 0.8327], ["La", 0.3627, 0.3756, 0.3153], ["N", 0.8887, 0.6801, 0.6888], ["O", 0.5443, 0.8945, 0.1556], ["O", 0.2072, 0.212, 0.2535], ["La", 0.1998, 0.7175, 0.919], ["O", 0.5283, 0.0351, 0.9165], ["Mg", 0.1948, 0.8874, 0.1956], ["Mg", 0.8585, 0.3578, 0.0736], ["O", 0.3903, 0.7274, 0.0176], ["O", 0.9974, 0.6047, 0.4352], ["Mg", 0.6441, 0.7642, 0.1258], ["La", 0.9977, 0.2294, 0.6256], ["Mg", 0.2615, 0.2893, 0.5971], ["O", 0.9447, 0.1582, 0.8105], ["N", 0.7763, 0.2008, 0.9956], ["Mg", 0.063, 0.7674, 0.6785], ["N", 0.7135, 0.4471, 0.113], ["Mg", 0.2633, 0.4776, 0.726], ["Mg", 0.7441, 0.0438, 0.5572], ["La", 0.3165, 0.4653, 0.9966], ["O", 0.1627, 0.8023, 0.5437], ["Mg", 0.7949, 0.9135, 0.3336], ["O", 0.983, 0.7118, 0.9306], ["N", 0.9731, 0.6602, 0.1908], ["N", 0.7419, 0.0051, 0.7329], ["O", 0.3533, 0.2424, 0.4671], ["La", 0.809, 0.6099, 0.2667], ["Mg", 0.8772, 0.6842, 0.5196], ["Mg", 0.1505, 0.9669, 0.8884], ["N", 0.5207, 0.8177, 0.7036], ["Mg", 0.506, 0.42, 0.7792], ["La", 0.9944, 0.1345, 0.2404], ["Mg", 0.5825, 0.4893, 0.205], ["O", 0.9097, 0.4029, 0.6359], ["Mg", 0.1403, 0.6021, 0.2123], ["O", 0.408, 0.5611, 0.4128], ["La", 0.6091, 0.2975, 0.0201], ["O", 0.718, 0.608, 0.4828], ["O", 0.6089, 0.2648, 0.7743], ["La", 0.4902, 0.9933, 0.3167], ["O", 0.6921, 0.7127, 0.9723], ["O", 0.2184, 0.3083, 0.055], ["Mg", 0.9897, 0.5861, 0.0374], ["N", 0.1813, 0.466, 0.3108], ["O", 0.3785, 0.3399, 0.6986], ["O", 0.0567, 0.1162, 0.05], ["O", 0.606, 0.6482, 0.2364], ["O", 0.1577, 0.639, 0.7295], ["O", 0.0547, 0.9256, 0.2759], ["La", 0.7193, 0.243, 0.3057], ["O", 0.6887, 0.1852, 0.4868], ["O", 0.913, 0.0607, 0.5747], ["O", 0.3178, 0.9986, 0.184], ["Mg", 0.9122, 0.0147, 0.7335], ["O", 0.1608, 0.4221, 0.8399], ["La", 0.7419, 0.5016, 0.6663], ["La", 0.2229, 0.6026, 0.4806], ["La", 0.5349, 0.2494, 0.5803], ["Mg", 0.1275, 0.3477, 0.1864], ["N", 0.9522, 0.3333, 0.2284], ["O", 0.5829, 0.1695, 0.1826], ["La", 0.5125, 0.6873, 0.8563], ["Mg", 0.2315, 0.137, 0.1075], ["O", 0.0349, 0.9083, 0.7664], ["La", 0.5986, 0.7857, 0.5213], ["O", 0.2473, 0.0008, 0.4611], ["La", 0.4101, 0.6894, 0.2454], ["O", 0.6686, 0.9409, 0.4401], ["O", 0.4607, 0.07, 0.6704], ["O", 0.2837, 0.88, 0.8286], ["La", 0.3984, 0.1777, 0.8241], ["Mg", 0.2315, 0.1494, 0.4016], ["O", 0.3849, 0.5493, 0.8172], ["La", 0.9552, 0.8412, 0.1029], ["O", 0.4438, 0.3378, 0.9251], ["N", 0.2127, 0.7354, 0.2972], ["Mg", 0.7369, 0.1644, 0.8175], ["O", 0.4231, 0.4904, 0.1642], ["O", 0.1563, 0.573, 0.0509], ["Mg", 0.7364, 0.5451, 0.971], ["O", 0.1799, 0.1942, 0.7064], ["Mg", 0.2696, 0.8476, 0.4144], ["O", 0.1799, 0.4331, 0.5753], ["O", 0.0724, 0.1856, 0.4475], ["O", 0.8975, 0.4783, 0.9518], ["La", 0.3454, 0.9136, 0.6484], ["Mg", 0.0306, 0.7472, 0.341], ["La", 0.6982, 0.0279, 0.0863], ["N", 0.4394, 0.8348, 0.4128], ["O", 0.1566, 0.8729, 0.0322], ["O", 0.5776, 0.3937, 0.3437], ["Mg", 0.567, 0.514, 0.4541], ["O", 0.7822, 0.8095, 0.203], ["O", 0.8555, 0.9507, 0.973], ["Mg", 0.9134, 0.1038, 0.9663]]}, "run_times": ["r²SCAN and HSE06 on the channel's crystal in our DFT code (4 atoms): 11 s on 16 vCPUs (Intel Xeon).", "melt, quench and vibrations of the glass with PET-MAD, 6 runs (107 atoms): 870 to 926 s each on 4 vCPUs (Intel Xeon).", "r²SCAN relaxation of the glass in our DFT code, 6 runs (107 atoms): 137 to 635 s each on 16 vCPUs (AMD EPYC, Intel Xeon).", "levels of the glass in our DFT code, once with HSE06 and twice with dielectric-dependent PBE0, 6 runs (107 atoms): 282 to 725 s each on 16 vCPUs (AMD EPYC, Intel Xeon).", "melt and quench of the insulator on the channel with PET-MAD, 10 runs (287 atoms): 1,239 to 2,143 s each on 16 vCPUs (AMD EPYC).", "r²SCAN relaxation of the stack in our DFT code, 10 runs (377 atoms): 471 to 1,457 s each on 16 vCPUs (AMD EPYC, Intel Xeon)."]}